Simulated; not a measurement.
{"formula": "CuAgSb", "space_group": "F-43m", "property": "orbital make-up of the electronic states", "method": {"name": "r²SCAN, with Löwdin's projections of the states", "program": "our DFT code", "known_error": "In our tests on 61 crystals, our DFT code and VASP agreed within 0.05 eV on a centre and 1 point on a share nine times in ten, but another choice of orbitals often changes a share by 10 to 60% of itself, and typically moves a centre by 0.1 eV, or by 0.3 for an early metal's d and 0.7 for a metal's p."}, "notes": ["Our DFT code projects the states on free atoms' orbitals, made orthogonal by Löwdin's method, and our own script averages over energy, so counts and shares are approximate.", "A shell's centre is the mean energy of the middle 80% of its filled states, over all its element's atoms, and its marks are the means around their 10% and 90% points. Its count includes its share of the bonds, so a formally empty shell has one too.", "Energies are from the Fermi level, and states are counted down to −12 eV, or −17 for Sb 5s and Sb 5p. A shell may have gaps between its marks, so its centre is a mean and needn't be a level. Weight in a distant band can pull a mark far out, and the centre too.", "Densities of states are of both spins, and are converged to about 5%, except beside narrow peaks and in dips. Those at the Fermi level are averaged over about 0.1 eV, so beside a steep edge they take in its tail.", "The rest of the states lies in shells that aren't named, such as most elements' outer s, or in no orbital, as between the atoms. Most metals' empty p shells aren't projected on, so their neighbours' counts and shares take in part of that weight.", "These states are calculated without spin–orbit coupling, which would split Sb 5p."], "values": {"filled_shells": {"Cu 3d": {"electrons_per_atom": 9.8, "centre_eV": -3.27, "lower_mark_eV": -4.6, "upper_mark_eV": -2.3}, "Ag 4d": {"electrons_per_atom": 9.8, "centre_eV": -4.87, "lower_mark_eV": -5.7, "upper_mark_eV": -3.1}, "Sb 5s": {"electrons_per_atom": 1.8, "centre_eV": -9.55, "lower_mark_eV": -10.8, "upper_mark_eV": -3.1}, "Sb 5p": {"electrons_per_atom": 3.9, "centre_eV": -3.31, "lower_mark_eV": -6.1, "upper_mark_eV": -0.6}}, "states_at_the_fermi_level_per_eV_per_atom": 0.33, "mean_states_per_eV_per_atom_in_ranges_from_the_fermi_level": {"−1.5 to 0 eV": 0.41, "−0.3 to 0 eV": 0.35, "0 to 0.3 eV": 0.32, "0 to 1.5 eV": 0.26}, "shares_at_the_fermi_level_percent": {"Sb 5p": 64, "Cu 3d": 12, "Ag 4d": 9, "Sb 5s": 2, "the rest": 14}, "states_at_the_fermi_level_per_eV_per_atom_of_its_element": {"Cu 3d": 0.11, "Ag 4d": 0.084, "Sb 5s": 0.024, "Sb 5p": 0.63}}, "structure": {"cell": {"a": 6.158}, "sites": [["Cu", "4a", 0, 0, 0], ["Ag", "4c", 0.25, 0.25, 0.25], ["Sb", "4d", 0.75, 0.75, 0.75]], "relaxed_in": "r²SCAN", "starting_structure": "a calculated one from the Alexandria database"}, "ground_state": {"method": "r²SCAN", "program": "our DFT code", "energy_above_hull_meV_per_atom": 39, "magnetic_order": "none"}, "notes_on_the_results": {"notes": ["Within 1.5 eV of the Fermi level the density of states, per eV and atom and averaged over about 0.1 eV, is highest (0.50) at the lower end of that range. Within 1.5 eV of the Fermi level it is lowest (0.084) at +1.35 eV."]}, "run_times": {"this_property": ["Our DFT code, r²SCAN single point with density of states (3 atoms, 10×10×10 k-mesh, 18×18×18 k-mesh for the density of states): 16 s on 4 vCPUs (AMD EPYC)."]}}